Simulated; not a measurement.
{"formula": "Ga2O3", "space_group": "C2/m", "property": "the elastic constants, and the bulk, shear and Young's moduli, in a hybrid", "method": {"name": "small strains in a hybrid, starting from the crystal as relaxed in B3LYP", "program": "dft", "run_in": "B3LYP", "as_run": ["The DFT code strained the relaxed crystal in B3LYP. Its stresses are corrected for a coarse k-mesh by runs of r²SCAN."], "in_general": "The crystal is strained slightly along each independent direction, in the hybrid that relaxed it and its own magnetic order. Each cell's atoms are relaxed on a coarse k-mesh, and r²SCAN's change of stress on a fine one corrects for that, except in a magnetic or correlated insulator, or where a strain nearly closes r²SCAN's gap. The moduli are Hill's means at 0 K. The DFT code relaxes the crystal and each strained cell's atoms, and gives the stresses. Our own scripts combine them and fit the constants."}, "notes": ["The DFT code strained the relaxed crystal in B3LYP. Its stresses are corrected for a coarse k-mesh by runs of r²SCAN."], "structure": {"cell": {"a": 12.402, "b": 3.068, "c": 5.852, "beta": 103.81}, "sites": [["Ga", "4i", 0.0895, 0, 0.2932], ["Ga", "4i", 0.3416, 0, 0.1865], ["O", "4i", 0.1609, 0, 0.6085], ["O", "4i", 0.1743, 0, 0.0664], ["O", "4i", 0.4961, 0, 0.7582]], "relaxed_in": "B3LYP", "starting_structure": "a measured one from the Crystallography Open Database"}, "values": {"bulk_modulus_in_GPa": 172, "shear_modulus_in_GPa": 76, "Young's_modulus_in_GPa": 199}, "notes_on_the_results": {"notes": ["Elastic constants in GPa (atoms relaxed under strains of about 1%, x along a and y in the plane of a and b): C₁₁ = 240, C₁₂ = 123, C₁₃ = 122, C₂₂ = 342, C₂₃ = 67.6, C₃₃ = 346, C₄₄ = 41.4, C₅₅ = 76.2, C₆₆ = 98.9, C₁₅ = −17.5, C₂₅ = 15.4, C₃₅ = 8.7, C₄₆ = 14.6.", "A polycrystal, by Hill's mean: bulk modulus 172 GPa, shear modulus 76.3 GPa, Young's modulus 199 GPa, Poisson's ratio 0.31.", "Held at the hybrid's lattice and not its own, and with its atoms relaxed, r²SCAN gives a bulk modulus of 163 GPa and a shear modulus of 75.5 GPa."]}, "run_times": {"this_calculation": ["r²SCAN relaxation in a fixed cell for the elastic constants, 9 runs (10 atoms, 200 k-points): from 11 s (6 steps) to 47 s (5 steps) on 16 vCPUs, summing to 3.0 min.", "B3LYP relaxation in a fixed cell for the elastic constants, 8 runs (10 atoms, 72 k-points): from 48 s to 2.7 min (both of those: 4 steps) on 16 vCPUs, summing to 11 min.", "r²SCAN single point for the elastic constants, 16 runs (10 atoms): from 3 s (72 k-points) to 13 s (200 k-points) on 4 vCPUs (AMD EPYC), summing to 1.9 min.", "Together these used 3.8 vCPU-hours."]}}